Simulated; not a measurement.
{"formula": "Ba3Ag4Bi4", "space_group": "Immm", "property": "surface energy and work function", "of": {"face": "(0 0 1)", "termination": "half a plane of BaBi2, with Ba at 2.21 Å beneath it as cut"}, "method": {"name": "r²SCAN+rVV10 on a slab", "program": "dft", "known_error": "In our r²SCAN tests, work functions were 0.2 eV too low on average and up to 0.7 (37 faces of 16 crystals), and five elements' mean surface energies within 21% of measurement; compounds' are untested."}, "notes": ["The surface stress is rough: in our test on one face of a metal, it went from 0.8 to 1.9 N/m with the mesh and the thickness.", "The cut leaves half of one plane on each side, and a face that ends in a whole plane can have very different values.", "The cut breaks 12.7 Ba–Bi (3.61 to 3.71 Å), 7.6 Ba–Ba (4.41 Å), 5.1 Ag–Bi (2.93 Å) and 2.5 Bi–Bi (3.02 Å) bonds per nm², for the two new faces together.", "The slab is bare and stoichiometric. A learned potential (PET-OMat) chose its cut and starting positions, from which r²SCAN+rVV10 relaxed it. A reconstruction may have been missed, and no other thickness was tried.", "The values leave out spin–orbit coupling."], "values": {"surface_energy_J_per_m2": 0.85, "work_function_eV": 4.13, "tensile_surface_stress_averaged_over_directions_N_per_m": 0.8, "outer_atoms_move_out_from_slab_middle_A": {"Ba": 0.11, "Bi": -0.08}}, "structure": {"cell": {"a": 5.152, "b": 7.645, "c": 16.569}, "sites": [["Ba", "2a", 0, 0, 0], ["Ba", "4j", 0.5, 0, 0.3668], ["Ag", "8l", 0, 0.315, 0.3317], ["Bi", "4h", 0, 0.1976, 0.5], ["Bi", "4i", 0, 0, 0.218]], "relaxed_in": "r²SCAN+rVV10", "starting_structure": "a calculated one, made by putting other elements into a structure from the Materials Project or the Crystallography Open Database and relaxing it with the learned potential PET-OMat", "slab": {"atoms": 44, "thickness_A": 16.6, "surface_cell": {"a": 5.15, "b": 15.29, "gamma": 90.0}}}, "ground_state": {"method": "r²SCAN+rVV10", "program": "dft", "energy_above_hull_meV_per_atom": 17, "magnetic_order": "none"}, "notes_on_the_results": {"notes": ["Another cut of this face gives 0.8 J/m², as the mean of its two sides.", "Another cut of this face gives 0.76 J/m², as the mean of its two sides."]}, "run_times": {"this_property": ["The learned potential PET-OMat, first guess at the structure, which DFT may not use (11 atoms): 7 s on 4 vCPUs (Intel Xeon).", "The learned potential PET-OMat, screening and relaxations of candidate slabs, 3 runs (at most 112 atoms): from 37 s (1 face) to 4.8 min (13 faces) on 16 vCPUs, summing to 6.1 min.", "r²SCAN+rVV10 relaxation in a fixed cell (22 atoms, 28 k-points, cell with vacuum, 5 steps): 2.1 min on 4 vCPUs (Intel Xeon 6975P-C).", "r²SCAN+rVV10 relaxation in a fixed cell, 4 runs (cell with vacuum): from 42 s (55 atoms, 15 k-points, 6 steps) to 2.4 min (44 atoms, 20 k-points, 6 steps) on 16 vCPUs, summing to 5.2 min.", "r²SCAN+rVV10 single point, 2 runs: 2.1 min (11 atoms, 660 k-points) and 3.6 min (22 atoms, 66 k-points, cell with vacuum) on 4 vCPUs (Intel Xeon 6975P-C).", "r²SCAN+rVV10 single point, 8 runs: from 25 s (11 atoms, 704 k-points) to 2.3 min (11 atoms, 832 k-points) on 16 vCPUs (Intel Xeon), summing to 10 min.", "Together these used 6.3 vCPU-hours.", "These runs were for 5 cuts of its faces together."]}}